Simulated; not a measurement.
{"film": "amorphous In–Ga–Zn oxide (In:Ga:Zn = 1:1:4)", "defect": "one added H", "series": "Added H atoms in amorphous In–Ga–Zn oxide (In:Ga:Zn = 1:1:4), from site to site", "method": "Plane-wave PAW DFT in our DFT code, at the one k-point (¼, ¼, ¼) and at the film's own fixed lattice. r²SCAN found the structures, with the middle of a smooth cutoff at 330 eV in the searches and then at 540 eV. HSE06, DD-PBE0 and HISS are single points at those structures, at 510 eV. DD-PBE0 has 1/ε∞ = 0.272 of exact exchange, by the film's calculated ε∞, and HISS is a double range-separated hybrid. An even number of electrons was relaxed without spin, and then tested for a lower magnetic state in r²SCAN, but in the hybrids only at saddles with a narrow gap. \"HSE06, relaxed\" is no single point, but has each structure converged again in HSE06. At each charge DFT relaxed starting structures about the site, and for a full shell that stayed there a learned potential proposed more. The lowest form at the site was taken, which needn't be the lowest in the cell. Where hops were searched, it then settled, step by step, into any lower minimum that it reaches with its electrons kept, either over less than 0.2 eV or, if that minimum is no hop away, by a way no higher than its lowest hop. Values are for the settled form unless they say otherwise. H was searched throughout one sphere, of radius 3.5 Å about an O, so its forms lie at different places. At +1 it's a hydroxyl. At −1 it was searched as H⁻ on metal, and separately as a hydroxyl beside two electrons that metals trap within 4.2 Å of the H, and a level takes the lower of those in each method unless it says otherwise. That second search mostly began by drawing two metals together as the O between them made way. It had no learned potential, hops or settling, so how fast its form arises is unknown, and charge 0 wasn't started from it. A formation energy has the Fermi level at the conduction edge, counts O from ½O₂ and H from ½H₂ at rest, and has Kumagai and Oba's correction for a charge's images. A level (q/q′) is the Fermi level at which those charges tie. Levels are counted from the same method's conduction edge in the perfect cell, with its atoms at rest, so a negative one is in the gap and a positive one in the band. That edge is at Γ, from a 2×2×2 mesh. Electrons that spread over more than a quarter of the atoms are the band's, and give no value. Atoms' shares and charges, lengths and harmonic wavenumbers are r²SCAN's. A free energy adds the ideal gas and three modes for each atom that comes or goes, and no other change in the film's vibrations or edges. To see whether the glass itself had relaxed, each full shell's form was undone, with any missing O put back in the best of up to 25 holes. A form one hop away wasn't, and may include such a gain. It's the end of one of the lowest few hops, and others may end lower. In, Ga and Zn count as bonded to O within 2.65, 2.35 and 2.5 Å, and to H within 2.45, 2.2 and 2.25. A bond to O is broken or made if it passes that by 0.15 Å on both sides. Coordinates are in Å from the O, the vacant site, the H or the middle of two H.", "film's_making": "The film is modelled by 6 cubic, periodic and stoichiometric cells of 156 atoms, with no surface and no hydrogen of their own. A learned potential cooled each from a melt, at 10 K/ps from 1,900 to 700 K, at no pressure. 2 more of this film's cells were dropped for beginning to crystallise. r²SCAN relaxed the cells to zero pressure, though a cube keeps a shear stress of about 1 GPa, and aged them: it put a vacancy (neutral, and +2) or a proton at each O, or a hydride beside each metal atom, relaxed, undid that and relaxed again, and kept any form that was over 0.04 eV lower with no O–O or metal–metal bond. A wider search can still find lower ones. A sputtered or ALD film isn't made so, and its structure may differ.", "known_errors": "At 34 sites r²SCAN's search was repeated with twice the effort and another seed. Of their 60 forms, 49 kept their energy within 0.05 eV. Seven came out lower, by up to 0.4 eV (about 30% of r²SCAN's gap), and four higher, by up to 0.75. Forms in five compositions were relaxed again in cells eight times as large, in r²SCAN at the lower cutoff and with no new search. Some bare vacancies then gave their electrons to the band, and fell by 0.4 to 1.5 eV (30% of r²SCAN's gap or more), so the small cell can hold forms that a film wouldn't. They were all three neutral ones whose filled level lay within 0.3 eV of the conduction edge, three of 13 from there to 0.7, and seven of nine at +1 within 0.6, but none of 13 deeper forms. With electrons kept at the defect, 39 levels moved by 0.05 eV (root mean square; 4% of that gap), and 81 formation energies by 0.06, but 20 others, in which more than five atoms move over 0.5 Å, by 0.18 (15%). At the same structures, 16 r²SCAN levels differed in VASP by 0.04 eV, and 40 formation energies by 0.07 (root mean squares; 3 and 5% of the gap). From each method's conduction edge, 29 levels lay on average 0.57 eV higher in r²SCAN than in the RPA with G₀W₀'s edge, and 0.40 higher in HSE06 (19 and 14% of G₀W₀'s gap). DD-PBE0's and HISS's differed from the RPA's by 2 and 5% of it (root mean squares), though their gaps are 17% wider. Those tests were made before the hydroxyl was searched at −1. With about twice the starts its energy stayed within 0.05 eV at 17 of 24 sites, fell at six, by up to 0.3 eV (about 25% of r²SCAN's gap), and rose at one, by 0.4. A site then also starts from the whole cell's other minima, which lowered about one in eight, by a median of 0.3 eV and up to 1.2. Others may be missed by as much. In cells eight times as large, 20 forms with two electrons trapped beside one H were relaxed again too. Five of the nine whose filled level lay over r²SCAN's conduction edge or within 0.3 eV of it gave them to the band, but none of 11 deeper ones. With their electrons kept, their levels moved by 0.05 eV (root mean square; 3% of r²SCAN's gap). With the hydroxyl, 13 r²SCAN levels differed in VASP by 0.02 eV (2% of the gap), and 11 lay on average 0.57 eV over the RPA's, HSE06's 0.36 over, DD-PBE0's 0.04 under and HISS's 0.06 over (19, 12, 1 and 2% of G₀W₀'s gap). The correction for images puts its whole charge at the H, which by a model of two point charges lowers its level by about 0.02 eV.", "lab_check": "We found no measured thermodynamic level or formation energy of this defect in an amorphous film, so those and their trends with composition are unchecked. r²SCAN and HSE06 make H a shallow donor in crystalline ZnO, In₂O₃ and β-Ga₂O₃, as H or muonium is observed to be, while DD-PBE0 and HISS put its (+1/−1) level 0.3 eV under β-Ga₂O₃'s conduction edge. In dense amorphous InGaZnO₄ each method makes the lowest H⁺ stabler than the lowest H⁻ up to the conduction edge, in all eight cells, and in HSE06 no neutral atom was stable at any of 58 sites, as measured carriers and muons imply. A hydroxyl beside two trapped electrons, which was searched after that check, is stabler than the cell's lowest H⁺ at the edge in one of them in DD-PBE0 and HISS, and in none in r²SCAN or HSE06. With no bar set, H⁻'s filled level there (at the 50 or so sites where it stood out from the valence band) was on average 27% shallower in HSE06 than a measured state that grows with H but may be OH's, and 3 to 6% deeper in HISS and DD-PBE0. Five of hydrogen's harmonic wavenumbers in crystalline ZnO and In₂O₃ were 5.3% from measured ones in r²SCAN (root mean square, with the stretches' anharmonicity taken out), which just misses our bar of 5%. HSE06's gap of amorphous InGaZnO₄ is 21% under measured ones, and DD-PBE0's and HISS's are 8 to 9% over.", "cell": {"atoms": "In12 Ga12 Zn48 O84", "side_Å": 12.46, "film's_density_g/cm³": 5.7}, "site": "cell 3, site 128, an O that was chosen at random, apart from its cell's others", "cell's_gap_eV": {"r²SCAN": 1.22, "HSE06": 2.38, "DD-PBE0": 3.29, "HISS": 3.27, "HSE06, relaxed": 2.44}, "calculated_static_permittivity_in_the_correction": 12.2, "charges": [{"charge": "+1", "starting_structures": "60, of which 11 went to another place or bonding", "hydrogen_is": "a hydroxyl", "hydrogen": [{"nearest_O_Å": 0.985, "next_O_Å": 1.71, "between_those_O_Å": 2.61, "nearest_O's_metals": "Zn at 1.98 Å (4 O), In at 2.06 Å (5 O)", "Bader_charge_e": 0.6}], "from_the_chosen_site_Å": 3.11, "film's_change": {"furthest_move": "Zn by 1.07 Å", "move_over_0.5_Å": "1 Zn", "bonds_broken": "2 Zn–O", "bonds_made": "1 Zn–O"}, "atoms_within_3.5_Å_xyz": "H 0.00 0.00 0.00; O 0.50 0.73 0.43; O -1.43 -0.58 -0.74; Zn -1.57 1.32 -1.03; Ga -1.96 -1.22 0.92; Zn 0.41 0.70 2.41; In 2.38 0.85 -0.42; Zn 1.76 -1.90 -1.27; O -1.21 -0.60 2.57; O 0.95 -2.39 1.49; O 2.01 -0.27 -2.19; O -0.15 1.96 -2.37; Zn -1.18 -1.74 -2.34; O 0.20 -2.85 -1.50; O -2.50 2.23 0.64", "H's_wavenumbers_cm⁻¹": [3268, 1108, 832], "formation_energy_eV": {"r²SCAN": -0.81, "HSE06": -0.6, "DD-PBE0": -0.22, "HISS": -0.29, "HSE06, relaxed": -0.57}, "of_which_the_images'_correction_in_r²SCAN_eV": 0.13, "to_add_for_a_free_energy_eV": {"for its H, against 0.05 bar of H₂": {"100 °C": 0.44, "250 °C": 0.56}}}, {"charge": "0", "searched_without": "any start from the hydroxyl beside trapped electrons, which with one electron may be a form too, and the lowest", "starting_structures": "3, of which 3 gave electrons to the conduction band", "no_form": "r²SCAN found none here, and the hybrids weren't tried."}, {"charge": "−1", "searched_as": "H⁻ on metal", "starting_structures": "45, of which 13 gave electrons to the conduction band and 5 went to another place or bonding", "hydrogen_is": "H on metal", "hydrogen": [{"nearest_O_Å": 2.248, "its_metals": "Zn at 1.68 Å (3 O), In at 1.83 Å (4 O)", "Bader_charge_e": -0.38}], "from_the_chosen_site_Å": 2.9, "film's_change": {"furthest_move": "O by 1.38 Å", "move_over_0.5_Å": "2 O and 1 Zn", "bonds_broken": "2 Zn–O", "bonds_made": "1 Zn–O"}, "atoms_within_3.5_Å_xyz": "H 0.00 0.00 0.00; Zn 0.38 -1.04 -1.26; In 0.87 1.49 -0.61; O -0.18 -1.85 1.26; O -0.90 2.40 0.09; Zn -0.84 1.54 1.94; O 0.73 0.39 -2.57; O 2.36 0.92 0.94; O 2.13 -1.61 -0.56; O -2.70 0.11 -1.13; O -0.99 -2.21 -1.78; O 0.37 0.45 3.09; Ga -3.11 -0.52 0.54; O -2.36 0.13 2.19; Zn 1.64 -2.49 1.22; Ga 3.31 -0.26 -0.17; Zn -2.45 2.02 -1.14", "H's_wavenumbers_cm⁻¹": [1488, 1288, 629], "highest_filled_Kohn–Sham_level_with_over_8%_on_H,_where_near_or_over_the_valence_edge_eV": {"r²SCAN": -0.73, "HSE06": -1.67, "DD-PBE0": -2.55, "HISS": -2.46, "HSE06, relaxed": -1.73}, "formation_energy_eV": {"r²SCAN": 1.46, "HSE06": 1.29, "DD-PBE0": 0.89, "HISS": 0.88, "HSE06, relaxed": 1.26}, "of_which_the_images'_correction_in_r²SCAN_eV": 0.11, "a_lower_form_one_hop_away": {"hop": "from H on metal to a hydroxyl", "barrier_in_r²SCAN_eV": 0.94, "formation_energy_eV": {"r²SCAN": 0.74, "HSE06": 0.52, "DD-PBE0": 0.15, "HISS": 0.28, "HSE06, relaxed": 0.49}}, "to_add_for_a_free_energy_eV": {"for its H, against 0.05 bar of H₂": {"100 °C": 0.33}}}, {"charge": "−1", "searched_as": "a hydroxyl beside two trapped electrons", "starting_structures": "97, of which 55 gave electrons to the conduction band, 9 went to another place or bonding and 3 trapped their charge elsewhere in the film", "hydrogen_is": "a hydroxyl", "hydrogen": [{"nearest_O_Å": 0.984, "next_O_Å": 1.85, "between_those_O_Å": 2.79, "nearest_O's_metals": "Zn at 2.02 Å (4 O), Zn at 2.14 Å (3 O), In at 2.16 Å (5 O)", "Bader_charge_e": 0.6}], "trapped_electrons": {"of_the_highest_filled_level": "In with 3 O has 22% (and gains 0.72 e), Zn with 3 O has 18% (and gains 0.36 e)", "closest_of_those_metals": "In–Zn at 2.45 Å, against 2.67 in the perfect film"}, "from_the_chosen_site_Å": 2.94, "film's_change": {"furthest_move": "O by 1.40 Å", "move_over_0.5_Å": "3 O, 1 Zn and 1 In", "bonds_broken": "2 In–O and 2 Zn–O", "bonds_made": "1 Zn–O"}, "atoms_within_3.5_Å_xyz": "H 0.00 0.00 0.00; O 0.16 0.78 0.58; O 0.14 -1.74 -0.63; Ga 1.96 -1.44 -0.59; Zn 2.00 1.62 0.58; Zn -0.13 0.21 2.63; In -0.93 2.47 -0.20; O 2.53 0.31 -0.72; O -2.44 0.98 -0.37; Zn -0.56 -2.45 1.10; O -1.45 -1.08 2.19; Zn -2.86 0.02 1.34; Zn -2.74 -0.03 -2.12", "H's_wavenumbers_cm⁻¹": [3340, 1016, 905], "trapped_electrons'_Kohn–Sham_level_eV": {"r²SCAN": -0.14, "HSE06": -0.79, "DD-PBE0": -1.61, "HISS": -1.31, "HSE06, relaxed": -0.86}, "formation_energy_eV": {"r²SCAN": 0.73, "HSE06": 0.5, "DD-PBE0": 0.12, "HISS": 0.24, "HSE06, relaxed": 0.46}, "of_which_the_images'_correction_in_r²SCAN_eV": 0.1, "to_add_for_a_free_energy_eV": {"for its H, against 0.05 bar of H₂": {"100 °C": 0.44}}, "relaxed_at_+1,_in_r²SCAN_at_the_lower_cutoff": {"over_the_form_given_at_+1_eV": 0.07, "film's_furthest_atom_from_its_first_place_Å": 0.77}}], "level_(+1/−1)_from_the_conduction_edge_eV": {"r²SCAN": 0.77, "HSE06": 0.55, "DD-PBE0": 0.17, "HISS": 0.26, "HSE06, relaxed": 0.52}, "that_level_with_each_form_at_−1_eV": {"searched as H⁻ on metal": {"r²SCAN": 1.14, "HSE06": 0.94, "DD-PBE0": 0.56, "HISS": 0.59, "HSE06, relaxed": 0.92}, "searched as a hydroxyl beside two trapped electrons": {"r²SCAN": 0.77, "HSE06": 0.55, "DD-PBE0": 0.17, "HISS": 0.26, "HSE06, relaxed": 0.52}}, "that_level_with_the_lower_forms_one_hop_away_eV": {"r²SCAN": 0.77, "HSE06": 0.55, "DD-PBE0": 0.17, "HISS": 0.26, "HSE06, relaxed": 0.52}, "stable_charge_at_the_conduction_edge,_before_any_hop": {"r²SCAN": "+1", "HSE06": "+1", "DD-PBE0": "+1", "HISS": "+1", "HSE06, relaxed": "+1"}, "those_methods_agree_on_it": true, "notes": ["At charge +1, the film doesn't go back once the defect is undone, but in r²SCAN stays 0.20 eV over where it began.", "In the second form at −1, in r²SCAN, the highest filled level lies over the conduction edge or within 0.3 eV of it, so in a larger cell the band may take its electrons."], "note_on_the_runs": "A run of rough relaxations has up to four, with the time of all and the steps of the longest.", "run_times": ["rough r²SCAN relaxations of a search, in our DFT code, 34 runs (156 to 157 atoms): 44 to 542 s each on 8 vCPUs (AMD EPYC, Intel Xeon).", "relaxations with a learned potential, and not DFT, 2 runs (157 atoms): 6 to 7 s each on one shared H100.", "r²SCAN relaxation and single point, in our DFT code, 4 runs (156 to 157 atoms): 133 to 236 s each on 8 vCPUs (AMD EPYC).", "single points in HSE06, DD-PBE0, HISS, with the search for lower states, in our DFT code, 3 runs (156 to 157 atoms): 42 to 65 s each on one H200.", "HSE06 relaxation and single point, in our DFT code, 3 runs (156 to 157 atoms): 19 to 29 s each on one H200.", "r²SCAN force constants by finite differences, in our DFT code, 3 runs (157 atoms): 137 to 1,133 s each on 8 vCPUs (AMD EPYC, Intel Xeon).", "the molecule H₂ in each method, in our DFT code (2 atoms): 51 s on one H200.", "rough r²SCAN relaxations of a search, in our DFT code, 27 runs (156 to 157 atoms): 144 to 2,054 s each on 4 vCPUs (AMD EPYC, Intel Xeon).", "single points in HSE06, DD-PBE0, HISS, with the search for lower states, in our DFT code (157 atoms): 38 s on one H100.", "HSE06 relaxation and single point, in our DFT code (157 atoms): 26 s on one H100.", "r²SCAN relaxation and single point, in our DFT code (156 atoms): 13 s on one H200.", "single points in r²SCAN, HSE06, DD-PBE0, HISS, with the search for lower states, in our DFT code (156 atoms): 111 s on one H200.", "single points in HSE06, with the search for lower states, in our DFT code (156 atoms): 31 s on one H200."]}